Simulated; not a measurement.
{"formula": "Ho3InS6", "space_group": "Pnnm", "property": "refractive index and optical absorption", "method": {"name": "r²SCAN by independent particles, moved to HSE06's gap, without excitons, local fields, phonons or spin–orbit coupling", "program": "our DFT code", "known_error": "We have no test with 4f electrons held in the core, and in our tests on 54 other crystals with direct gaps over 1.2 eV, it missed the refractive index measured below the gap by 3% on average."}, "notes": ["The 4f electrons of Ho are held in the core, so every transition from or to them is missing, and the real crystal can absorb light below these onsets.", "Spin–orbit coupling, which is left out, may lower the onsets.", "The onsets share the error of HSE06's gap. In our tests on six semiconductors with 4f electrons in the core, HSE06's gap was narrower than the measured one, mostly an edge of absorption, by 0.35 eV on average and by up to 0.6.", "The remaining notes are on the crystal's structure and ground state.", "Ho is calculated as trivalent, with its 4f electrons held in the core, so their moment and levels are left out. Its PAW file is pslibrary's, regenerated with an added f projector that was set by agreement with VASP.", "The gap in r²SCAN is typically 20 to 30% too narrow, by our tests."], "caution": "Some of these results are doubtful; see the notes after them.", "structure": {"cell": {"a": 13.423, "b": 16.407, "c": 3.82}, "sites": [["Ho", "4g", 0.2491, 0.1073, 0], ["Ho", "4g", 0.3103, 0.854, 0], ["Ho", "4g", 0.4612, 0.2754, 0], ["In", "2a", 0, 0, 0], ["In", "2c", 0, 0.5, 0], ["S", "4g", 0.1116, 0.8817, 0], ["S", "4g", 0.1127, 0.254, 0], ["S", "4g", 0.1821, 0.7129, 0], ["S", "4g", 0.1928, 0.4792, 0], ["S", "4g", 0.4034, 0.5871, 0], ["S", "4g", 0.4802, 0.1052, 0]], "relaxed_in": "r²SCAN", "starting_structure": "a calculated one from the Materials Project"}, "values": {"refractive_index_at_long_wavelengths": 2.67, "electronic_permittivity": 7.12, "refractive_index_at_589_nm": 2.88, "refractive_index_at_589_nm_by_polarisation": {"along a": 2.83, "along b": 2.97, "along c": 2.86}, "birefringence_at_long_wavelengths": 0.085, "birefringence_at_589_nm": 0.14, "abbe_number": null, "onset_of_direct_absorption_at_1_per_μm_eV": 2.45, "onset_above_band_gap_eV": 0.64, "onset_of_direct_absorption_at_10_per_μm_eV": 3.43, "direct_absorption_at_589_nm_per_μm": 0.21, "efficiency_of_an_ideal_solar_cell_0.5_μm_thick_by_direct_absorption_percent": 12.4}, "ground_state": {"method": "r²SCAN", "program": "our DFT code", "energy_above_hull_meV_per_atom": 14, "magnetic_order_without_4f_moments": "none"}, "notes_on_the_results": {"notes": ["Every transition is moved up by 0.46 eV, which makes the least direct gap 1.81 eV, as in HSE06. That is also its band gap.", "The transition across r²SCAN's least direct gap, at Γ, is forbidden or nearly so: its Kane energy 2|p|²/m is under 0.01 eV. The first transition at that point whose mean Kane energy is 1 eV or more lies 0.88 eV higher.", "Direct absorption that is under 1 per μm, but can still matter in a thick piece, begins at the least direct gap of 1.81 eV.", "Some polarisation reaches 1 per μm at 2.32 eV, and at 2.54 eV all of them do, a spread of 0.21 eV. By axis, it is first reached at 2.48 eV along a, 2.32 eV along b and 2.54 eV along c.", "Up to 9 eV, the mean ε₂, smoothed by 0.1 eV, has a peak of 12 at 5.7 eV.", "Light of 589 nm lies above the direct gap, so the index there is the real part of a complex one, which we haven't tested and which can change fast with the wavelength. The mean index rises by 0.2237 from 656 to 486 nm, for an Abbe number of 8.4, which doesn't count, since the crystal absorbs at or near those wavelengths.", "Sunlight (AM1.5G) offers 19.4 mA/cm² above the band gap of 1.81 eV, of which a film 500 nm thick on a mirror, with no reflection at its front, absorbs 9.0. With only the radiative loss of a perfect absorber with that gap, a film's efficiency would be 12.4%.", "The remaining notes are on the crystal's structure and ground state.", "The crystal's relaxation began in space group P2_12_12 with 40 atoms in the primitive cell, and ended within 0.03 Å of the higher symmetry of space group Pnnm."]}, "run_times": {"this_property": ["Our DFT code, HSE06 single point with band energies (40 atoms, 10 k-points, bands at 7 k-points): 8.5 min on 32 vCPUs (AMD EPYC).", "Our DFT code, r²SCAN single point with independent-particle optics (40 atoms, 24 k-points, 383 bands, k·p interpolation between the k-points): 92 s on 16 vCPUs (AMD EPYC).", "Our DFT code, r²SCAN single point with independent-particle optics (40 atoms, 24 k-points, 1 k-point for the optics, 116 empty bands): 29 s on 16 vCPUs (AMD EPYC).", "Together these used 5.1 vCPU-hours."]}}